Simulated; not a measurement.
{"film": "amorphous In–Zn oxide (In:Zn = 1:5)", "defect": "one added H", "method": "Plane-wave PAW DFT in VASP 6.6.1, with the potentials In_d, Ga_d_GW, Zn, O and H, at 450 eV, in a periodic amorphous cell of about 72 metal atoms, made self-consistent at the one k-point (¼, ¼, ¼). Each run begins with a rough one in PBEsol, which in a charged cell gives a BRMIX warning, as it starts from neutral atoms. Every run is a single point at a structure that r²SCAN relaxed in our DFT code, in a cell that a learned potential had quenched. A defect's structure is a minimum from a search about one site. It needn't be the lowest there, nor its charge the stable one. The cell has one defect for about 100 O, and a uniform background cancels any charge. Its O are matched to the perfect film's by the least movement, which also names any vacant site, and a distance from the defect is from the nearest of that site and its H. r²SCAN and LAK are meta-GGAs, and HSE06 is a screened hybrid. A shift is a core electron's binding energy, as XPS sees it, less its element's mean in the perfect cell. An initial-state shift has no hole, and is that of the depth of r²SCAN's 1s level, for the metals too. A shift with the hole comes from the cost in total energy of taking an electron from one atom's O 1s, In 3d, Ga 2p or Zn 2p shell and out of the cell, while the valence electrons relax, without spin, and the atoms and the other core electrons are held. That cost less the 1s level's depth is set against its mean over eight O, or two atoms of that metal, drawn at random from the perfect cell, and the difference is added to the initial-state shift. A defect's cell is aligned with the perfect one on the levels of the half of the atoms that lie furthest from the defect. The atoms described are any hydroxyl's O, the nearest metal to any H on metal and, where electrons are trapped, the nearby metal or pair of metals whose spheres gain most s electrons in r²SCAN. Beside an H, those must also match the metals that hold the electrons in our DFT code. If that leaves no O or no metal, the most changed one is added, which is that within 4 Å whose 1s level the defect moves most, up or down. In, Ga and Zn count as bonded to O within 2.65, 2.35 and 2.5 Å, and to H within 2.45, 2.2 and 2.25, and H to O within 1.3.", "film's_making": "The film is modelled by 6 cubic, periodic and stoichiometric cells of 150 atoms, with no surface and no hydrogen of their own. A learned potential cooled each from a melt, at 30 K/ps from 1,900 to 700 K, at no pressure. Most compositions were cooled more slowly, but those like this one then tend to crystallise. 2 more of this film's cells were dropped for beginning to crystallise. r²SCAN relaxed the cells to zero pressure, though a cube keeps a shear stress of about 1 GPa, and aged them: it put a vacancy (neutral, and +2) or a proton at each O, or a hydride beside each metal atom, relaxed, undid that and relaxed again, and kept any form that was over 0.04 eV lower with no O–O or metal–metal bond. A wider search can still find lower ones. A sputtered or ALD film isn't made so, and its structure may differ.", "known_errors": "An initial-state shift can have the wrong sign beside a defect: in our first 450 or so defects, r²SCAN's hole added 0.4 to 1.0 eV at a hydroxyl, and took 0.3 to 1.0 eV from a metal with trapped electrons, 0.2 ± 0.1 from a hydride's metal and 0.1 ± 0.2 from an O beside a vacancy. Beside a charged defect that was alone, with no free carriers, the shifts would be roughly 0.2 eV higher for each positive charge and lower for each negative one, which can be 100% of them, and that isn't added. The few drawn atoms leave the zero of the shifts with a hole unsure by about 0.04 eV, or 8% of a shift of 0.5 eV. In five defects' cells, a cutoff of 600 eV or four k-points moved r²SCAN's shifts by at most 0.01 eV, or 2% of their mean size. Between gases, such shifts were within about 5% of those of PySCF with all electrons, though each metal had only two or three gases. No larger cell was tried, and no second code has repeated a film.", "lab_check": "Against hydroxyls' measured O 1s shifts in eight crystalline hydroxides and oxyhydroxides, r²SCAN's were 14% (0.16 eV) off on average, mostly too small, which passes our bar of 25%. LAK's and HSE06's were 12% off. In amorphous InGaZnO₄, ZnGa₂O₄ and ZnAl₂O₄, seven separations of O 1s from a metal's line, less the same in that metal's own oxide, were 92% (0.23 eV) off in r²SCAN, which misses that bar, though the sources themselves scatter by 0.1 to 0.3 eV. The shifts of metal–metal bonds in GaSe and InSe had the right sign and were 33% too small, but are too few for a test. No shift at a vacancy or a hydride was checked.", "series": "XPS shifts: added H atoms in amorphous In–Zn oxide (In:Zn = 1:5)", "cell": {"name": "cell 1, site 148, from a later search", "atoms_with_no_defect": "In12 Zn60 O78", "side_Å": 12.31, "film's_density_g/cm³": 5.92}, "charge": "+1", "hydrogen_is": "a hydroxyl", "atoms_within_4_Å_of_the_defect_or_described_below,_by_their_numbers_in_this_cell,_xyz_in_Å": "H 150: 0.00 0.00 0.00; O 92: -0.34 0.78 -0.46; O 109: 0.52 -1.13 1.66; Zn 44: -1.31 -1.76 1.07; Zn 52: 1.31 0.54 2.12; Zn 22: 0.38 2.48 0.42; Zn 65: -0.08 0.92 -2.41; Zn 59: -2.37 1.16 -0.15; O 121: 1.59 -0.83 -2.00; O 122: -2.26 -0.11 1.46; Zn 57: -0.05 -2.16 -1.68; O 115: 2.23 1.64 0.60; Zn 14: 2.08 -1.99 0.76; In 5: 2.87 0.52 -1.07; O 119: 0.06 1.98 2.53; O 105: -1.82 -2.64 -0.58; O 146: -0.77 -0.77 -3.10; O 74: -1.56 3.05 0.21; O 148: 1.16 -3.26 -0.44; Zn 35: -1.74 0.98 2.99; O 88: 1.78 1.82 -2.79; O 137: 3.64 -1.01 0.15; O 136: -3.15 0.89 -2.04; Zn 62: -0.25 -1.66 3.51; O 80: -1.00 2.69 -2.71", "about_this_form": ["The film doesn't go back once this defect is undone, so its changes include a lasting rearrangement."], "atoms": [{"line": "O 1s of atom 92", "is": "a hydroxyl's O", "neighbours_(and_how_many_O_each_metal_has)": "Zn at 1.97 Å (5 O), Zn at 2.05 Å (5 O), Zn at 2.09 Å (5 O); H at 0.969 Å", "from_the_defect_Å": 0.97, "in_the_perfect_film": "Zn at 1.92 Å (4 O), Zn at 1.99 Å (5 O), Zn at 2.09 Å (5 O), Zn at 2.12 Å (5 O)", "moved_from_there_Å": 0.25, "initial-state_shift_in_r²SCAN_eV": 0.49, "of_which_the_change_from_the_perfect_film_eV": 1.02, "shift_with_the_hole_eV": {"r²SCAN": 1.28, "LAK": 1.42, "HSE06": 1.27}}, {"line": "Zn 2p of atom 62", "is": "the most changed metal within 4 Å", "neighbours": "O at 1.93, 1.94, 1.96 and 2.08 Å; nearest metal Zn at 2.67 Å", "from_the_defect_Å": 3.89, "in_the_perfect_film": "O at 1.94, 1.95, 1.96 and 1.98 Å; nearest metal Zn at 2.84 Å", "moved_from_there_Å": 0.17, "initial-state_shift_in_r²SCAN_eV": -0.1, "of_which_the_change_from_the_perfect_film_eV": 0.22, "shift_with_the_hole_eV": {"r²SCAN": -0.08, "LAK": -0.09, "HSE06": -0.09}}], "other_atoms_within_4_Å": {"columns": "the atom (and its neighbours), its distance from the defect in Å, its initial-state shift in r²SCAN, and the change in that from the perfect film, in eV", "rows": ["O 109 (Zn4) 2.07 -0.06 0.13", "Zn 44 (4 O, was 5 O) 2.44 -0.37 0.14", "Zn 52 (4 O) 2.55 0.01 0.14", "Zn 22 (5 O) 2.55 -0.19 0.05", "Zn 65 (5 O, was 4 O) 2.58 -0.15 0.09", "Zn 59 (5 O) 2.64 -0.41 0.02", "O 121 (InZn3) 2.68 -0.65 -0.39", "O 122 (Zn4) 2.69 -0.47 0.15", "Zn 57 (5 O, was 4 O) 2.73 -0.27 -0.15", "O 115 (In2Zn2) 2.83 0.04 0.14", "Zn 14 (4 O) 2.97 -0.54 -0.02", "In 5 (5 O) 3.11 -0.36 -0.20", "O 119 (Zn4) 3.21 0.41 0.21", "O 105 (InZn3) 3.26 0.20 -0.06", "O 146 (Zn4) 3.29 -0.51 -0.19", "O 74 (InZn3) 3.43 -0.27 -0.01", "O 148 (Zn4) 3.49 -0.19 0.16", "Zn 35 (4 O) 3.59 -0.17 0.04", "O 88 (In3Zn) 3.78 0.34 -0.13", "O 137 (InZn2) 3.78 -0.82 -0.07", "O 136 (InZn3) 3.86 -0.30 -0.16", "O 80 (InZn3, was In2Zn3) 3.95 -0.28 -0.14"]}, "initial-state_shifts_in_r²SCAN_of_the_cell's_77_O_other_than_a_hydroxyl's": {"mean_change_from_the_perfect_film_of_the_13_within_4_Å_eV": -0.03, "greatest_eV": {"here": 0.89, "at_the_same_sites_in_the_perfect_film": 1.0}, "number_over_+0.8_eV": {"here": 1, "at_the_same_sites_in_the_perfect_film": 1}}, "rough_addition_to_the_shifts_beside_the_defect_if_it_were_alone,_with_no_background_or_free_carriers,_as_a_point_charge_in_the_film's_calculated_static_permittivity_eV": 0.23, "mean_seconds_for_one_hole_on_16_vCPUs,_with_the_last_two_starting_from_r²SCAN's_orbitals": {"the start in PBEsol": 126, "r²SCAN": 235, "LAK": 424, "HSE06": 1570}, "run_times": ["r²SCAN ground state, with core levels and field gradients, in VASP, 2 runs (150 to 151 atoms): 452 to 479 s each on 16 vCPUs (AMD EPYC).", "single points with a core hole in r²SCAN, then LAK, then HSE06, in VASP, 2 runs (151 atoms): 1,998 to 2,715 s each on 16 vCPUs (AMD EPYC, Intel Xeon).", "LAK ground state, with core levels and field gradients, in VASP (151 atoms): 537 s on 16 vCPUs (AMD EPYC).", "HSE06 ground state, with core levels and field gradients, in VASP (151 atoms): 2,579 s on 16 vCPUs (Intel Xeon)."]}